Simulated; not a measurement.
{"formula": "Ba2ScMoO6", "space_group": "I4/mmm", "property": "magnetic ground state among collinear orders", "method": {"name": "r²SCAN+U (U = 2.7 eV on Mo)", "program": "dft", "known_error": "On oxides and halides with a U in our tests, it told rightly whether a magnet has a net moment or is an antiferromagnet in 158 of 184, missed measured ordered moments by 0.3 μB on average, and gave an order to 10 of 11 that really have none. Its competing phases and elements may have used one too. Put on one zero, their energies agreed within 0.13 meV per atom in nine of ten, but about one magnetic run in fifty ended in another state."}, "notes": ["The moments are spins alone, and a site's is that within a sphere whose radius is about 0.4 of its atom's shortest bond. That holds only a third to three quarters of a 4d or 5d ion's spin.", "The gap in r²SCAN+U may be too narrow, but a U on Mo or W can also open a gap in a crystal that is really a metal.", "A U can give moments to a compound with one d electron that really has none, as it does the metal SrVO₃, and VO₂, whose ions really pair."], "caution": "Some of these results are doubtful; see the notes after them.", "structure": {"cell": {"a": 5.835, "c": 8.094}, "sites": [["Ba", "4d", 0, 0.5, 0.25], ["Sc", "2a", 0, 0, 0], ["Mo", "2b", 0, 0, 0.5], ["O", "4e", 0, 0, 0.264], ["O", "8h", 0.2548, 0.2548, 0]], "relaxed_in": "r²SCAN+U (U = 2.7 eV on Mo)", "starting_structure": "a calculated one from the Alexandria database"}, "values": {"magnetic_order": "antiferromagnetic", "kind_of_order_is_decided_in_this_method": true, "net_moment_μB_per_formula_unit": 0.0, "site_moments_μB": {"Mo": [0.51, -0.51]}, "list_of_orders": [{"order": "the ground state's order (spins opposed in half of the Mo–Mo pairs at 5.78 Å and all at 5.84 Å)", "energy_meV_per_magnetic_atom": -24}, {"order": "spins opposed in half of the Mo–Mo pairs at 5.78 Å and half at 5.84 Å", "energy_meV_per_magnetic_atom": -12.6}, {"order": "parallel spins", "energy_meV_per_magnetic_atom": 0}, {"order": "spins opposed in all of the Mo–Mo pairs at 5.78 Å and none at 5.84 Å", "energy_meV_per_magnetic_atom": 0.4}]}, "ground_state": {"method": "r²SCAN+U", "program": "dft", "energy_above_hull_meV_per_atom": 0}, "notes_on_the_results": {"notes": ["By their coarse meshes of k-points, the list's energies can be several meV off.", "Spins are opposed in half of the Mo–Mo pairs at 5.78 Å and in all at 5.83 Å. The spins form alternating (110) layers, 4.1 Å apart.", "This is the lowest state found from five collinear starts. The list's distances and energies, per Mo, are from rougher runs with fewer k-points, on the structure relaxed from parallel spins. With the two compared states relaxed and with the full k-points, this state lies 25 meV per Mo below parallel spins. The list leaves out the state without moments, which lies at +474.", "The electrons with a U may settle in several states, and this is the lowest that a search found in this cell."]}}